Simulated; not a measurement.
{"formula": "Sr5PbSe6", "space_group": "C2/m", "property": "relaxed structure and formation energy", "method": {"name": "r²SCAN+rVV10", "program": "dft"}, "notes": ["A learned potential took the relaxation's first steps, and DFT finished it. No distortion of lower symmetry was looked for, except any that an order of spins or orbitals brings, so the crystal may be unstable against one.", "The values with spin–orbit coupling rest on a further run, with no atom moved. All the others leave it out. In our tests on four compounds of Pb, formation energies lay 0.12 eV per atom below measured enthalpies on average without the coupling, and 0.03 below with it.", "The hull is built from a list of measured and predicted phases of these elements, in the same method. Most of those were relaxed by a learned potential and then loosely by DFT, which in a few left the potential's cell as it was.", "Without spin–orbit coupling, which lowers free atoms of Tl, Pb, Bi and Po, the cohesive energy is too high.", "A label such as Sr1 counts that element's sites, in the structure's order.", "The formation energy is relative to fcc Sr (ferromagnetic in r²SCAN+rVV10, unlike the real metal; the moments lower that metal by about 8 meV per Sr atom), fcc Pb and trigonal Se.", "Our list of phases has no other structure of this formula, so none was compared.", "The gap in r²SCAN+rVV10 is typically 20 to 30% too narrow, by our tests."], "values": {"formation_energy_eV_per_atom": -2.097, "energy_above_hull_meV_per_atom": 6, "cohesive_energy_eV_per_atom": 4.52, "band_gap_eV": 2.82, "gap_is_direct": false, "least_direct_gap_eV": 3.08, "density_g_per_cm3": 5.12, "volume_Å3_per_atom": 30.22, "magnetic_order": "none", "formation_energy_with_spin_orbit_eV_per_atom": -2.076, "band_gap_with_spin_orbit_eV": 2.79, "least_direct_gap_with_spin_orbit_eV": 2.94, "dimensions_of_bonding": 3, "is_polar": false, "nearest_neighbours_Å": {"Pb–Se": 3.11, "Sr–Se": 3.11}, "neighbours": {"Sr1": "6 Se at 3.11 Å [SrSe₆ octahedron]", "Sr2": "6 Se (4 at 3.11 and 2 at 3.13 Å) [SrSe₆ octahedron]", "Sr3": "6 Se (2 at 3.11 and 4 at 3.12 Å) [SrSe₆ octahedron]", "Pb": "6 Se (2 at 3.11 and 4 at 3.12 Å) [PbSe₆ octahedron]", "Se1": "5 Sr (3 at 3.11 and 2 at 3.12 Å) and 1 Pb at 3.11 Å", "Se2": "5 Sr (3 at 3.11, 1 at 3.12 and 1 at 3.13 Å) and 1 Pb at 3.12 Å"}, "lowest_mixture_of_other_formulas": [{"formula": "SrSe", "space_group": "Fm-3m", "share_of_atoms": 0.667, "formation_energy_eV_per_atom": -2.388, "structure_is_from": "the Materials Project"}, {"formula": "SrPbSe2", "space_group": "P4/mmm", "share_of_atoms": 0.333, "formation_energy_eV_per_atom": -1.533, "structure_is_from": "Alexandria"}], "energy_above_that_mixture_meV_per_atom": 6}, "structure": {"cell": {"a": 7.63, "b": 13.215, "c": 7.628, "beta": 109.47}, "sites": [["Sr", "2a", 0, 0, 0], ["Sr", "4g", 0, 0.3346, 0], ["Sr", "4h", 0, 0.167, 0.5], ["Pb", "2d", 0, 0.5, 0.5], ["Se", "4i", 0.2497, 0, 0.7497], ["Se", "8j", 0.2499, 0.1667, 0.2498]], "relaxed_in": "r²SCAN+rVV10", "before_relaxation": {"source": "a calculated one from the Alexandria database", "space_group": "C2/m", "cell": {"a": 7.703, "b": 13.342, "c": 7.699, "beta": 109.47}, "sites": [["Sr", "2a", 0, 0, 0], ["Sr", "4g", 0, 0.3348, 0], ["Sr", "4h", 0, 0.1671, 0.5], ["Pb", "2d", 0, 0.5, 0.5], ["Se", "4i", 0.2494, 0, 0.7497], ["Se", "8j", 0.2496, 0.1668, 0.2496]]}}, "notes_on_the_results": {"notes": ["Through their 6 Se, Sr1 and Sr2 each share edges with 10 Sr and 2 Pb, and corners with 4 Sr (Sr–Se–Sr 180°) and 2 Pb. Through its 6 Se, Sr3 shares edges with 9 Sr and 3 Pb, and corners with 6 Sr (Sr–Se–Sr 180°). Through its 6 Se, Pb shares edges with 12 Sr, and corners with 6 Sr.", "The relaxed crystal is itself among the listed phases, one from Alexandria.", "No moments survive from a start with parallel spins.", "The band gap is indirect, from the zone-boundary point k = (0, 0, 0.5) to the zone-boundary point k = (0, 1, 0). The least direct gap lies at the zone-boundary point k = (0, 1, 0). Here k is in the reciprocal axes of the conventional cell."], "on_the_method": {"known_error": "On compounds with a large volume per atom in our tests, it missed measured formation enthalpies by 0.06 eV per atom and volumes by 1.7% on average. Its competing phases and elements may have used any of our builds. Put on one zero, their energies agreed within 0.13 meV per atom in nine of ten, but about one magnetic run in fifty ended in another state."}}, "run_times": {"relaxation_and_ground_state": ["The learned potential PET-MAD, first guess at the structure, which DFT may not use (12 atoms): 22 s on 4 vCPUs (Intel Xeon).", "r²SCAN+rVV10 single point, 2 runs (12 atoms, 3×3×3 k-mesh): 12 s and 17 s (spin-polarised) on 4 vCPUs (Intel Xeon).", "r²SCAN+rVV10 relaxation, 2 runs (12 atoms): 9 s (3×3×3 k-mesh, 5 steps) and 14 s (5×5×5 k-mesh, 2 steps) on 16 vCPUs (Intel Xeon).", "r²SCAN+rVV10 single point with band energies, 3 runs (12 atoms, 3×3×3 k-mesh): from 15 s (bands at 73 k-points) to 21 s (bands at 56 k-points) on 16 vCPUs (Intel Xeon), summing to 51 s.", "r²SCAN+rVV10+SOC single point with band energies (12 atoms, 3×3×3 k-mesh, bands at 11 k-points): 19 s on 16 vCPUs (Intel Xeon).", "Together these used 28 vCPU-minutes."]}}